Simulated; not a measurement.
{"formula": "La2GeBr2", "space_group": "R-3m", "property": "band gap", "method": {"name": "HSE06, without phonons or spin–orbit coupling, but for the values that name the coupling", "program": "dft", "known_error": "In our tests on 27 semiconductors to which it gave under 1 eV, HSE06 missed the measured gap by 0.2 eV on average."}, "notes": ["Coordinates of k are in the reciprocal axes of the conventional cell."], "structure": {"cell": {"a": 4.405, "c": 29.818}, "sites": [["La", "6c", 0, 0, 0.3905], ["Ge", "3a", 0, 0, 0], ["Br", "6c", 0, 0, 0.2169]], "relaxed_in": "r²SCAN+rVV10", "starting_structure": "a calculated one from the Alexandria database"}, "values": {"band_gap_eV": 0.73, "gap_type": "indirect", "valence_top_at": "Γ", "conduction_bottom_at": "zone-boundary point k = (0, 0.5, 1)", "least_direct_gap_eV": 0.86, "least_direct_gap_at": "zone-boundary point k = (0, 0.5, 1)", "band_gap_with_spin_orbit_eV": 0.68}, "ground_state": {"method": "r²SCAN+rVV10", "program": "dft", "energy_above_hull_meV_per_atom": 0, "band_gap_eV": 0.6, "magnetic_order": "none"}, "notes_on_the_results": {"notes": ["The gap with spin–orbit coupling is HSE06's, less the 0.05 eV that the coupling takes from the gap in r²SCAN on this structure."]}, "run_times": {"this_property": ["HSE06 single point with band energies (5 atoms, 100 k-points, bands at 3 k-points): 24 s on 16 vCPUs (Intel Xeon).", "r²SCAN single point, 2 runs (5 atoms): 6 s (50 k-points) and 11 s (338 k-points) on 4 vCPUs (Intel Xeon).", "r²SCAN single point with band energies, 3 runs (5 atoms, 196 k-points): from 9 s (bands at 12 k-points) to 15 s (bands at 95 k-points) on 4 vCPUs (Intel Xeon), summing to 34 s.", "r²SCAN+SOC single point with band energies (5 atoms, 100 k-points, with a search for the band edges over many further k-points): 9 s on 16 vCPUs (Intel Xeon).", "Together these used 12 vCPU-minutes.", "Of these, the runs added for a study of the band edges with spin–orbit coupling (methods run: r²SCAN, r²SCAN+SOC) used 5.8 vCPU-minutes.", "A calculation may also rest on runs that weren't added for it."]}}